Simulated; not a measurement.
{"fragment": "Al(C2H5)3Cl", "formula": "AlC6H15Cl", "face": "NiAl(110)", "about": "Part of a network of reactions for the thermal atomic layer deposition of NiAl on itself. The slab was cut from the crystal at rev-vdW-DF2's lattice (a = 2.881 Å), and is 6.2 Å thick, with its lowest 50% of atoms held and Al and Ni outermost. In rev-vdW-DF2 it had the lowest surface energy of 8 endings of 5 low-index faces that aren't polar, each in its smallest cell, at chemical potentials midway between those of the film's equilibria with its two neighbouring solids. In rev-vdW-DF2's tests of this slab with Cl, CO and an adatom, a finer k-mesh than the energies' moved an energy of adsorption by up to 0.02 eV (1.2%), a wider cell (where the site was the same) by 0.01 eV (1.1%), and more held layers by 0.04 eV (2.9%), where the percentages are of those energies' mean size.", "method": "Plane-wave PAW DFT. rev-vdW-DF2 made the structures and vibrations, from starts that learned potentials proposed, and r²SCAN+rVV10, optB88-vdW and RPBE are single points on those structures. optB88-vdW is close kin to rev-vdW-DF2, so their agreement shows little, and RPBE has no dispersion, so it binds large fragments too weakly. A star marks what is adsorbed. Each fragment is alone in its cell on a clean face, where a film that grows is crowded and rough. Energies are electronic, with no zero-point energy unless they say so. The slab is Al32Ni32, with its lowest 32 atoms held, in a cell of 0.94 nm² by 27.5 Å, with a dipole correction. Its k-mesh is 2×2 shifted for structures and 3×3 for energies, which are extrapolated from a Gaussian smearing of 0.2 eV. Each energy had a search for lower electronic states. rev-vdW-DF2's also tested for a magnet, and the other methods have spin only where it found one. Free molecules and solids were relaxed in rev-vdW-DF2 too, in cells and meshes of their own, and each method has one cutoff for them and the slab. Atoms count as bonded within 1.22 times the sum of their covalent radii plus 0.1 Å, and hollows of different stacking aren't told apart. Wavenumbers are with the slab held still, so by the reduced mass the stretch of a bond to one of its atoms is too low, by up to about half where that atom is much the lighter.", "search": "The learned potential PET-MAD relaxed 112 starts, which were made by docking it at random sites. It then tried 96 changes to the lowest. Another learned potential relaxed 144 more starts. DFT relaxed 5 of the proposed structures.", "known_errors": ["Against 9 binding energies of H, O and small molecules on Ru, Rh and Ir, derived from measurements, the mean absolute error was 0.33 eV (29% of the mean size) in rev-vdW-DF2, 0.49 (43%) in r²SCAN+rVV10, 0.33 (29%) in optB88-vdW and 0.29 (25%) in RPBE. In rev-vdW-DF2, all of them were too strong. RPBE's error is mostly that of NH₃ and two alkanes, which it binds too weakly or not at all. In rev-vdW-DF2, 7 differences between them of over 0.2 eV (0.61 on average) were 25% off, and 100% had the right sign. So rev-vdW-DF2 missed our pass mark (0.2 eV and 25%, with differences under 50% off and 85% right in sign). Trends between faces are barely tested. No measured case had a halogen, a precursor or a large ligand, or was on Mo or a compound.", "In all 26 whole reactions that were checked against tabulated enthalpies (of metal halides, carbonyls and RuO₄), all four methods put the way from the gaseous precursor to the film too far uphill, by a mean 1.6 to 1.9 eV a molecule (47% to 57% of the mean size). Their spread doesn't show this error, and how it's shared among the steps is unknown.", "A random 75 early fragments were searched again, about three times as hard and from another seed. In rev-vdW-DF2 that found a state over 0.1 eV lower (3% of a mean formation energy) in 6 of them, by at most 0.8 eV. The larger ones among them had had about 50 to 65 starts on PET-MAD, where later ones have 112."], "first_starts_that_became_something_else_on_PET-MAD": {"Al(C2H5)3* + Cl*": 27, "Al(C2H5)2Cl* + C2H5*": 10, "Al(C2H5)2* + C2H5* + Cl*": 2}, "formation_energy_eV": {"reaction": "Al(solid) + 6 CH4(g) + HCl(g) → Al(C2H5)3Cl* + 5 H2(g)", "rev-vdW-DF2": 2.33, "r²SCAN+rVV10": 2.64, "optB88-vdW": 1.9, "RPBE": 4.42, "range": "2.52 eV, 89% of their mean size (0.74 eV without RPBE)", "signs": "agree"}, "in_rev-vdW-DF2": {"bonded": "C to 1 Al; Cl to 1 Al", "bonds_to_the_slab_Å": {"C16–Al(s)": [2.1], "Cl23–Al(s)": [2.52]}, "own_bonds_Å": {"Al1–C2": 1.97, "C2–C5": 1.54, "Al1–C9": 1.97, "C9–C12": 1.54, "Al1–C16": 2.33, "C16–C19": 1.53, "Al1–Cl23": 2.29}, "bader_charge_e": -0.79, "bader_charges_e": {"Al1": 2.25, "C2": -0.67, "C5": 0.04, "C9": -0.66, "C12": 0.03, "C16": -0.75, "C19": 0.02, "Cl23": -0.86}, "work_function_eV": {"clean": 4.89, "with_it": 4.46}, "largest_move_of_a_slab_atom_Å": 0.19, "poses_and_their_eV_above_it_on_the_structures_mesh": [["C to 1 Al; Cl to 1 Al", 0.0], ["Cl to 1 Al", 0.04], ["Cl to 1 Al", 0.05], ["C to 1 Al; Cl to 1 Al", 0.12], ["Cl to 1 Al and 1 Ni", 0.21]], "structure_Å": "Al1 0.00 0.00 3.84; C2 1.10 1.59 4.22; H3 0.84 2.35 3.46; H4 0.74 2.02 5.18; C5 2.62 1.42 4.27; H6 3.14 2.37 4.47; H7 2.94 0.71 5.05; H8 3.02 1.05 3.31; C9 -0.71 -1.39 5.04; H10 -1.50 -0.90 5.63; H11 0.06 -1.69 5.78; C12 -1.28 -2.64 4.34; H13 -0.49 -3.21 3.81; H14 -2.04 -2.37 3.59; H15 -1.75 -3.33 5.05; C16 1.19 -1.20 2.24; H17 0.15 -1.56 2.28; H18 1.30 -0.09 2.17; C19 2.20 -1.92 3.14; H20 3.22 -1.61 2.89; H21 2.05 -1.74 4.22; H22 2.13 -3.01 2.98; Cl23 -1.82 0.70 2.63; Al(s) 1.53 -1.49 0.19; Al(s) -1.78 0.86 0.12"}, "run_times": ["a search for a fragment's poses with the learned potential PET-MAD (87 atoms): 514 s on 16 vCPUs (AMD EPYC).", "relaxations with a learned potential, and not DFT (87 atoms): 48 s on one shared H100.", "rev-vdW-DF2 relaxation of a slab, 6 runs (64 to 87 atoms): 23 to 274 s each on 16 vCPUs (AMD EPYC, Intel Xeon).", "rev-vdW-DF2 single point on a slab, with a search for lower electronic states, 4 runs (64 to 87 atoms): 13 to 270 s each on 16 vCPUs (AMD EPYC).", "r²SCAN+rVV10 single point on a slab, with a search for lower electronic states, 2 runs (64 to 87 atoms): 83 to 149 s each on 16 vCPUs (AMD EPYC).", "optB88-vdW single point on a slab, with a search for lower electronic states, 2 runs (64 to 87 atoms): 24 to 42 s each on 16 vCPUs (AMD EPYC).", "RPBE single point on a slab, with a search for lower electronic states, 2 runs (64 to 87 atoms): 21 to 48 s each on 16 vCPUs (AMD EPYC).", "rev-vdW-DF2 force constants of an adsorbate by finite differences in the DFT code, 4 runs (87 atoms): 371 to 861 s each on 16 vCPUs (AMD EPYC, Intel Xeon)."]}